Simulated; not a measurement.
{"formula": "MgMnInO4", "space_group": "P4_122", "property": "altermagnetism and spin splitting", "method": {"name": "r²SCAN+U (U = 1.7 eV on Mn)", "program": "dft", "known_error": "Its classing of a given order agreed with a second analysis for all 137 antiferromagnets in our tests, so it is as sure as the calculated order and structure."}, "notes": ["The remaining notes are on the crystal's structure and ground state.", "In our tests on oxides, the gap in r²SCAN with a U missed measured ones by 0.5 eV on average, and was about as often too wide as too narrow.", "r²SCAN+U can choose the wrong magnetic order, or give one to a crystal that really has none."], "structure": {"cell": {"a": 6.05, "c": 9.06}, "sites": [["Mg", "4c", 0.243, 0.243, 0.375], ["Mn", "4a", 0, 0.2422, 0], ["In", "4b", 0.5, 0.2405, 0], ["O", "8d", 0.0185, 0.2301, 0.7551], ["O", "8d", 0.2325, 0.4773, -0.0023]], "relaxed_in": "r²SCAN+U (U = 1.7 eV on Mn)", "starting_structure": "a calculated one from the Open Quantum Materials Database"}, "values": {"is_altermagnet": false, "largest_spin_moment_within_a_sphere_μB": 3.39, "best_other_order_less_best_altermagnet_meV_per_magnetic_atom": -2.8}, "ground_state": {"method": "r²SCAN+U", "program": "dft", "energy_above_hull_meV_per_atom": 62, "magnetic_order": "antiferromagnetic"}, "notes_on_the_results": {"notes": ["In the calculated order, spins are parallel out to 3.07 Å, and opposed in all of the Mn–Mn pairs at 5.32 Å and in none at 5.40 Å. The real crystal's pattern can be another.", "It isn't an altermagnet, since a translation takes one spin's atoms to the other's, which makes the two spins' bands the same at every k-point. Of the orders that were searched, the best altermagnet lies 2.8 meV per Mn higher. That compares the best order of each sort on the structure and k-points of the search's rougher runs, and so leaves out what each gains by relaxing."]}}